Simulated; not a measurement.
{"formula": "InTaO4", "space_group": "P2/c", "property": "the gap, split-off energies, and Rashba and valley splittings of an insulator", "method": {"name": "a study of the band edges with spin–orbit coupling, starting from the crystal as relaxed in r²SCAN", "program": "dft", "settings": {"functional": "r2SCAN"}, "run_in": "r²SCAN with spin–orbit coupling", "as_run": ["The DFT code calculated the crystal again in r²SCAN with spin–orbit coupling, self-consistently and with no atom moved."], "in_general": "The DFT code finds the band edges self-consistently with spin–orbit coupling, on the ground state's structure. A Rashba or other linear coefficient is half the slope at which the spins' branches part, from where time reversal joins them. In r²SCAN, split-off energies lie typically 5% under the measurements in Carrier and Wei (arXiv:cond-mat/0403409). One giant Rashba splitting matches Sakano's photoemission (arXiv:1205.3005). The gaps are too narrow. The DFT code gives the levels and spins. Our own scripts take their differences and slopes, and take the crystal field out of a split-off energy by Hopfield's model."}, "notes": ["The DFT code calculated the crystal again in r²SCAN with spin–orbit coupling, self-consistently and with no atom moved.", "The crystal has an inversion, which with time reversal keeps every level twofold, so no band's spins are split."], "structure": {"cell": {"a": 4.843, "b": 5.799, "c": 5.168, "beta": 91.31}, "sites": [["In", "2e", 0, 0.1772, 0.25], ["Ta", "2f", 0.5, 0.6733, 0.25], ["O", "4g", 0.2404, 0.1202, 0.5994], ["O", "4g", 0.2856, 0.3969, 0.0633]], "relaxed_in": "r²SCAN", "starting_structure": "a measured one from the Crystallography Open Database"}, "values": {"band_gap_with_spin–orbit_coupling_in_r²SCAN_in_eV": 4.25, "split-off_energy_of_the_valence_edge_in_r²SCAN_in_eV": null, "spin_splitting_at_the_valence_edge_in_r²SCAN_in_meV": 0, "linear_coefficient_of_the_valence_edge's_spin_splitting_in_r²SCAN_in_eV_Å": 0, "share_of_Rashba's_pattern_in_the_valence_edge's_spins_in_r²SCAN_in_%": 0, "share_of_the_valence_edge's_spins_on_one_axis_in_r²SCAN_in_%": null, "overall_share_of_the_valence_edge's_spins_on_one_axis_in_r²SCAN_in_%": null, "split-off_energy_of_the_conduction_edge_in_r²SCAN_in_eV": null, "spin_splitting_at_the_conduction_edge_in_r²SCAN_in_meV": 0, "linear_coefficient_of_the_conduction_edge's_spin_splitting_in_r²SCAN_in_eV_Å": 0, "share_of_Rashba's_pattern_in_the_conduction_edge's_spins_in_r²SCAN_in_%": 0, "share_of_the_conduction_edge's_spins_on_one_axis_in_r²SCAN_in_%": null, "overall_share_of_the_conduction_edge's_spins_on_one_axis_in_r²SCAN_in_%": null, "valley_splitting_of_the_valence_edge_in_r²SCAN_in_meV": 0}, "notes_on_the_results": {"notes": ["Band gap with the coupling: 4.25 eV, indirect, from a point near k = (0.33, 0, −0.26) to a point near k = (0.14, 0, 0.46), against 4.26 eV without it. Here k is in the reciprocal axes of the conventional cell.", "Without the coupling, neither edge is a threefold level that lies clear of the other bands, so no split-off energy is given."]}, "run_times": {"this_calculation": ["r²SCAN+SOC single point with band energies (12 atoms, 72 k-points, with a search for the band edges over many further k-points): 2.8 min on 16 vCPUs (Intel Xeon)."]}}